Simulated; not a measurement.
{"formula": "La2Ir4CuP3", "space_group": "P-4m2", "property": "electric field gradients and quadrupole couplings", "method": {"name": "r²SCAN", "program": "dft", "known_error": "These runs use's own PAW data, which differ from the ground state's."}, "notes": ["The gradients are for atoms at rest. Vzz is the tensor's principal value of largest size. A coupling is the size of eQVzz/h, for the isotope's tabulated quadrupole moment Q (Stone, IAEA, INDC(NDS)-0833, 2021). A site's number counts its element's sites in the structure's order.", "Spin–orbit coupling is left out, which can move the gradients at and beside Ir. In our tests it moved some heavy elements' by next to nothing, and Bi's in Bi₂Se₃ by over half."], "caution": "Some of these results are doubtful; see the notes after them.", "structure": {"cell": {"a": 4.143, "c": 9.888}, "sites": [["La", "2g", 0, 0.5, 0.2587], ["Ir", "1a", 0, 0, 0], ["Ir", "1b", 0.5, 0.5, 0], ["Ir", "2g", 0, 0.5, 0.6309], ["Cu", "1c", 0.5, 0.5, 0.5], ["P", "1d", 0, 0, 0.5], ["P", "2g", 0, 0.5, 0.8642]], "relaxed_in": "r²SCAN", "starting_structure": "a calculated one from the Alexandria database"}, "values": {"sites": {"La": {"Vzz_1e21_V_per_m2": 2.55, "asymmetry": 0.22, "isotope": "139La", "quadrupole_coupling_size_MHz": 12.7, "highest_NQR_line_MHz": 2.71}, "Ir1": {"Vzz_1e21_V_per_m2": -14.1, "asymmetry": 0.0, "Vzz_axis": "along c", "isotope": "191Ir", "quadrupole_coupling_size_MHz": 277, "highest_NQR_line_MHz": 139}, "Ir2": {"Vzz_1e21_V_per_m2": -11.2, "asymmetry": 0.0, "Vzz_axis": "along c", "isotope": "191Ir", "quadrupole_coupling_size_MHz": 222, "highest_NQR_line_MHz": 111}, "Ir3": {"Vzz_1e21_V_per_m2": 26.0, "asymmetry": 0.33, "Vzz_axis": "at right angles to c", "isotope": "191Ir", "quadrupole_coupling_size_MHz": 512, "highest_NQR_line_MHz": 261}, "Cu": {"Vzz_1e21_V_per_m2": -0.5, "asymmetry": 0.0, "isotope": "63Cu", "quadrupole_coupling_size_MHz": 2.64, "highest_NQR_line_MHz": 1.32}, "P1": {"Vzz_1e21_V_per_m2": -0.11, "asymmetry": 0.0}, "P2": {"Vzz_1e21_V_per_m2": -2.17, "asymmetry": 0.27}}}, "ground_state": {"method": "r²SCAN", "program": "dft", "energy_above_hull_meV_per_atom": 49, "magnetic_order": "none"}, "notes_on_the_results": {"notes": ["By Löwdin's projections in the DFT code, Ir1's d orbitals hold 8.04 electrons, and dxy + dx²−y² − (dxz + dyz)/2 − dz² is −0.23, with z along the axis of Vzz; Ir2's d orbitals hold 8.03 electrons, and dxy + dx²−y² − (dxz + dyz)/2 − dz² is −0.16, with z along the axis of Vzz; Ir3's d orbitals hold 8.14 electrons, and dxy + dx²−y² − (dxz + dyz)/2 − dz² is −0.13, with z along the axis of Vzz. These counts move charge from anions to cations, so they compare only between sites with like neighbours, and to about 0.03 electron. A positive imbalance makes Vzz more positive, but uneven p orbitals, which aren't counted, often outweigh it.", "The gradient at Ir1, Ir2 and Ir3 is less sure than the known error says.", "At La, Cu, P1 and P2, a coarser mesh of k-points may change the gradient by up to a quarter, or by 0.04 × 10²¹ V/m² where it is small."]}, "run_times": {"this_property": ["r²SCAN single point with electric field gradients (10 atoms, 2,352 k-points): 3.6 min on 4 vCPUs (Intel Xeon).", "r²SCAN single point with electric field gradients on a coarser k-mesh as a check (10 atoms, 1,152 k-points): 88 s on 4 vCPUs (Intel Xeon).", "r²SCAN single point (10 atoms, 576 k-points): 49 s on 4 vCPUs (AMD EPYC).", "Together these used 24 vCPU-minutes."]}}